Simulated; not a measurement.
{"formula": "Sc2AlSi2", "space_group": "P4/mbm", "property": "Bader charges", "method": {"name": "r²SCAN, with Bader's analysis of the density", "program": "our DFT code", "known_error": "In our tests on over 100 crystals, our DFT code's and VASP's mean charges of an element differed by 0.01 e in the median, and by about 0.3 e at most, in perchlorates, where our DFT code's match a calculation with all the electrons."}, "notes": ["A Bader charge is not an oxidation state: in a salt it's usually smaller, and in an alloy it also counts how the atoms share the space.", "Our own script averages the atoms' charges, and gives any maximum of the density on a bond between two like atoms of a non-metal or metalloid to those atoms.", "Electrons between the atoms, as in an electride, count as an atom's unless the density has a maximum there."], "values": {"mean_charges_e": {"Sc": 1.46, "Al": 1.0, "Si": -1.96}, "mean_basin_volumes_Å3": {"Sc": 11.4, "Al": 13.5, "Si": 25.2}}, "structure": {"cell": {"a": 6.584, "c": 3.998}, "sites": [["Sc", "4g", 0.1759, 0.6759, 0], ["Al", "2b", 0, 0, 0.5], ["Si", "4h", 0.374, 0.874, 0.5]], "relaxed_in": "r²SCAN", "starting_structure": "a calculated one from the Materials Project"}, "ground_state": {"method": "r²SCAN", "program": "our DFT code", "energy_above_hull_meV_per_atom": 0, "magnetic_order": "none"}, "run_times": {"this_property": ["Our DFT code, r²SCAN single point with Bader charges (10 atoms, 504 k-points): 12 s on 4 vCPUs (AMD EPYC)."]}}